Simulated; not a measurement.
{"formula": "Ba4Co2S4I5", "space_group": "I4/m", "property": "relaxed structure and formation energy", "method": {"name": "r²SCAN+rVV10", "program": "dft", "known_error": "On compounds with a large volume per atom in our tests, it missed measured formation enthalpies by 0.06 eV per atom and volumes by 1.7% on average. Its competing phases and elements may have used any of our builds. Put on one zero, their energies agreed within 0.13 meV per atom in nine of ten, but about one magnetic run in fifty ended in another state."}, "notes": ["A learned potential took the relaxation's first steps, and DFT finished it. No distortion of lower symmetry was looked for, except any that an order of spins or orbitals brings, so the crystal may be unstable against one.", "The values with spin–orbit coupling rest on a further run, with no atom moved and the spins started along c. All the others leave it out.", "The hull is built from a list of measured and predicted phases of these elements, in the same method. Most of those were relaxed by a learned potential and then loosely by DFT, which in a few left the potential's cell as it was.", "In our tests the cohesive energies of 22 transition metals missed by 0.4 eV per atom on average, and a compound carries its elements' errors in proportion.", "A label such as I1 counts that element's sites, in the structure's order.", "Our list of phases has no other structure of this formula, so none was compared.", "Without a U, the gap in r²SCAN+rVV10 of a compound with moments on an open d shell can be several times too narrow.", "r²SCAN+rVV10 can choose the wrong magnetic order, or give one to a crystal that really has none."], "caution": "Some of these results are doubtful; see the notes after them.", "structure": {"cell": {"a": 13.757, "c": 5.083}, "sites": [["Ba", "8h", 0.0577, 0.2501, 0], ["Co", "4d", 0, 0.5, 0.25], ["S", "8h", 0.0999, 0.5844, 0], ["I", "2a", 0, 0, 0], ["I", "8h", 0.2965, 0.3668, 0]], "relaxed_in": "r²SCAN+rVV10", "before_relaxation": {"source": "a calculated one, made by putting other elements into a structure from the Materials Project or the Crystallography Open Database and relaxing it with the learned potential PET-OMat", "space_group": "I4/m", "cell": {"a": 14.052, "c": 5.043}, "sites": [["Ba", "8h", 0.0557, 0.2506, 0], ["Co", "4d", 0, 0.5, 0.25], ["S", "8h", 0.0955, 0.5825, 0], ["I", "2a", 0, 0, 0], ["I", "8h", 0.2957, 0.3657, 0]]}}, "values": {"formation_energy_eV_per_atom": -1.704, "energy_above_hull_meV_per_atom": 0, "cohesive_energy_eV_per_atom": 4.27, "band_gap_eV": 0.4, "gap_is_direct": false, "least_direct_gap_eV": 0.52, "density_g_per_cm3": 4.94, "volume_Å3_per_atom": 32.07, "magnetic_order": "ferrimagnetic", "kind_of_order_is_decided_in_this_method": true, "net_moment_μB_per_formula_unit": 1.0, "formation_energy_with_spin_orbit_eV_per_atom": -1.695, "band_gap_with_spin_orbit_eV": 0.39, "dimensions_of_bonding": 3, "is_polar": false, "nearest_neighbours_Å": {"Co–S": 2.2, "Ba–S": 3.14, "Ba–I": 3.53}, "neighbours": {"Ba": "3 S (1 at 3.14 and 2 at 3.29 Å) and 6 I at 3.53 to 3.71 Å", "Co": "4 S at 2.20 Å and 2 Co at 2.54 Å [CoS₄ tetrahedron]", "S": "2 Co at 2.20 Å (70° apart) and 3 Ba (1 at 3.14 and 2 at 3.29 Å)", "I1": "4 Ba at 3.53 Å", "I2": "5 Ba (2 at 3.61, 1 at 3.66 and 2 at 3.71 Å)"}, "shortest_distances_of_other_pairs_Å": {"Ba–Co": 3.75}, "lowest_mixture_of_other_formulas": [{"formula": "BaI2", "space_group": "Pnma", "share_of_atoms": 0.5, "formation_energy_eV_per_atom": -2.096, "structure_is_from": "the Materials Project"}, {"formula": "Co3S4", "space_group": "Fd-3m", "share_of_atoms": 0.233, "formation_energy_eV_per_atom": -0.559, "structure_is_from": "the Materials Project"}, {"formula": "Ba2CoS3", "space_group": "Pnma", "share_of_atoms": 0.2, "formation_energy_eV_per_atom": -1.807, "structure_is_from": "the Materials Project"}, {"formula": "BaS", "space_group": "Fm-3m", "share_of_atoms": 0.067, "formation_energy_eV_per_atom": -2.448, "structure_is_from": "the Materials Project"}], "energy_above_that_mixture_meV_per_atom": -1}, "notes_on_the_results": {"notes": ["Through its 3 S and 6 I, Ba shares faces with 4 Ba, edges with 6 Ba and 2 Co, and corners with 5 Ba and 2 Co. Through its 4 S, Co shares edges with 4 Ba and 2 Co, and corners with 4 Ba.", "The formation energy is relative to bcc Ba, ferromagnetic fcc Co (lower in r²SCAN+rVV10 than its usual form), orthorhombic S₈ and solid I₂.", "In its magnetic order, a distortion shifts atoms by up to 0.02 Å, which is averaged out in the structure that is given.", "The band gap runs from the top of the valence bands at the zone-boundary point k = (0.5, 0.5, 0.5) in the majority spin to the bottom of the conduction bands at the zone-boundary point k = (1, 0, 0) in the other. The least direct gap within one spin lies at Γ. Here k is in the reciprocal axes of the conventional cell."]}, "run_times": {"relaxation_and_ground_state": ["The learned potential PET-OMat, first guess at the structure, which DFT may not use (15 atoms): 8 s on 4 vCPUs (Intel Xeon).", "r²SCAN+rVV10 single point (15 atoms, 24 k-points, spin-polarised): 33 s on 4 vCPUs (Intel Xeon).", "r²SCAN+rVV10 single point, 12 runs: from 7 s (15 atoms, 96 k-points, light settings) to 69 s (30 atoms, 48 k-points, spin-polarised, light settings) on 16 vCPUs, summing to 5.6 min.", "r²SCAN+rVV10 relaxation, 6 runs: from 19 s (15 atoms, 81 k-points, 6 steps) to 1.7 min (30 atoms, 18 k-points, spin-polarised, 6 steps) on 16 vCPUs (Intel Xeon), summing to 5.5 min.", "r²SCAN+rVV10 single point with band energies, 3 runs (15 atoms, spin-polarised): from 30 s (81 k-points, bands at 26 k-points) to 83 s (81 k-points, bands at 70 k-points) on 16 vCPUs (Intel Xeon), summing to 2.4 min.", "r²SCAN+rVV10+SOC single point with band energies (15 atoms, 24 k-points, bands at 17 k-points): 55 s on 16 vCPUs (Intel Xeon).", "Together these used 3.9 vCPU-hours."]}}